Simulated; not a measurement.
{"material": "amorphous SiO₂/largely crystalline HfO₂ with an oxide layer of 50% La and 50% Mg", "family": "dipole layers between amorphous silica and largely crystalline hafnia", "design": {"dopant": "La", "codopant": "Mg", "share": 50}, "added_cations_1e14_per_cm2": {"La": 3.63, "Mg": 3.63}, "method": "Learned potentials made this structure. NEP89 quenched the two films, and PET-MAD relaxed them, and then, with every mass set to 25 u, melted the middle of the stack at 5000 K, held it at 3200 K for 4.5 ps, cooled it to 1400 K in 9 ps and then to 100 K, and relaxed it. r²SCAN at 500 eV (PAW, Γ point, dipole correction) then relaxed it for up to 12 steps, towards 0.12 eV/Å. Atoms tagged 0 stayed where the potentials put them, and those tagged 2 moved as one body. The undoped stacks' and crystalline oxides' values were calculated beforehand in the DFT code, with the same PAW files. A threshold shift is the vacuum step of a blank, which is the same stack with a layer of HfO₂, less this stack's.", "check_against_measurements": "This method missed its check: for six elements, differences between mean shifts were 0.32 V off, where 0.25 was allowed and predicting no change gives 0.44. That supports a large change's direction, and not its size. The other quantities are unchecked.", "limits": "There is no silicon channel, gate metal or fixed charge, and the layer was put at the interface by hand. The potentials have no explicit long-range electrostatics. PET-MAD's energies favour large dipoles more than r²SCAN's do, so it probably exaggerates differences between layers. The slab's free faces can set its gap. The melt's height is fixed by an assumed volume for each oxide, which the added thickness mostly repeats.", "note": "This is one small glass. Its step scatters from glass to glass by 0.6 to 1.2 V, depending on the layer, so only the mean of many is a prediction. A state's shares are as the DFT code divides it among the atoms, and another division would give other shares.", "zero_of_the_shifts": "The blank only adds HfO₂ to HfO₂, which should shift nothing, yet its vacuum step lies 0.26 ± 0.05 V from that of the stack with no layer, for an unknown cause. So the zero of these shifts is unsure by about that much, and those from the blank were mostly more negative than the measured ones.", "threshold_shift_of_all_cells_V": {"mean": -0.512, "standard_error": 0.077, "cells": 128, "mean_from_the_stack_with_no_layer": -0.247}, "r2SCAN": {"vacuum_step_hafnia_less_silica_eV": -0.774, "slab_gap_eV": 4.103, "highest_filled_state_shares": {"Si": 0.02, "O": 0.94, "Hf": 0.02, "La": 0.01, "Mg": 0.0}, "lowest_empty_state_shares": {"Si": 0.0, "O": 0.39, "Hf": 0.61, "La": 0.0, "Mg": 0.0}, "threshold_shift_V": -0.734, "largest_force_left_eV_per_angstrom": 0.092, "dopants": {"La": {"effective_coordination_number": 6.08, "oxygen_bond_angstrom": 2.474, "share_of_its_oxygens_on_Si": 0.68, "share_of_its_oxygens_on_Hf": 0.41}, "Mg": {"effective_coordination_number": 3.89, "oxygen_bond_angstrom": 1.998, "share_of_its_oxygens_on_Si": 0.79, "share_of_its_oxygens_on_Hf": 0.29}}, "Si_O_Si_bridges": 37, "oxygens_on_one_Si": 22, "O_O_bonds": 0}, "structure_from_the_learned_potentials": {"cell_angstrom": [10.5, 10.5, 29.0], "elements": "Si O O O O O O Si O Si O O Si O Si Si O O O O O O O Si O Si Si Si O Si O O Si O Si O O O Si Si O O O O O O Si Si O O O O O O Si Si O O O O O Si Si O O O O Si O Si O Si O Hf Hf O Hf Hf Hf O O Hf Hf O O Hf Hf O Hf O O O O O O O Hf O Hf Hf O O O Hf O O O O O O Hf O O Hf O O O Hf O O O Hf O O O Hf O Hf O O O O O O O Hf Hf O Hf Hf O O O O O O La Mg O Mg O O O O Mg La O O O La Mg La", "tags": "000101010101000101100110101010011100000101101001111000110010110010111110122221212221221211212122211112212211221111111222222112211121212112212111111111111111111111", "positions_angstrom": [[4.192, 7.309, 6.374], [10.113, 2.678, 7.05], [5.676, 0.878, 5.252], [4.299, 0.363, 11.627], [7.445, 2.252, 6.757], [6.038, 9.299, 12.694], [2.158, 2.069, 6.528], [4.863, 9.308, 11.591], [2.629, 6.923, 6.146], [2.151, 9.488, 15.089], [1.363, 6.406, 8.474], [3.656, 8.286, 11.982], [7.486, 5.762, 8.708], [6.693, 7.176, 8.595], [5.198, 10.013, 6.071], [8.452, 1.227, 10.508], [8.448, 8.192, 6.507], [7.643, 5.326, 10.237], [0.114, 8.297, 9.816], [10.499, 6.681, 6.107], [5.989, 3.708, 5.384], [3.974, 2.979, 10.133], [1.7, 2.189, 11.201], [3.377, 1.341, 7.324], [8.359, 0.744, 13.521], [1.363, 6.176, 6.847], [8.578, 2.264, 13.071], [5.959, 2.256, 6.134], [6.867, 1.141, 10.841], [1.162, 3.162, 7.21], [6.44, 9.789, 7.092], [7.273, 3.1, 13.502], [0.788, 6.812, 9.913], [9.037, 2.41, 11.483], [8.837, 1.728, 7.355], [5.156, 6.067, 6.014], [8.263, 9.516, 8.91], [6.666, 4.734, 7.754], [5.213, 7.354, 9.212], [4.227, 5.722, 14.427], [4.788, 8.552, 5.468], [2.413, 2.953, 13.832], [4.549, 6.354, 10.314], [4.737, 2.256, 7.234], [5.67, 1.082, 14.519], [1.644, 3.34, 8.766], [6.424, 5.077, 6.16], [8.709, 8.44, 16.802], [5.82, 9.856, 17.698], [1.185, 3.103, 16.189], [1.054, 9.682, 16.34], [8.926, 6.031, 8.025], [8.643, 1.626, 8.962], [3.774, 10.405, 6.74], [2.558, 3.454, 15.365], [8.694, 6.091, 11.248], [4.245, 7.67, 7.972], [7.83, 5.786, 5.66], [5.307, 8.796, 10.08], [1.404, 4.589, 6.524], [9.269, 10.359, 10.942], [9.136, 8.939, 10.179], [8.938, 6.659, 6.514], [8.978, 0.225, 6.742], [3.681, 9.519, 15.55], [2.813, 1.052, 8.821], [8.764, 5.453, 12.678], [2.517, 2.424, 9.822], [1.676, 0.168, 14.066], [3.511, 6.743, 11.545], [3.664, 5.816, 12.851], [8.029, 9.513, 7.3], [10.079, 1.596, 18.126], [9.535, 1.52, 23.321], [4.287, 9.354, 22.22], [0.788, 7.915, 23.745], [6.036, 1.519, 23.322], [0.792, 3.221, 18.203], [9.535, 6.77, 23.32], [5.236, 4.5, 14.518], [2.537, 8.237, 21.928], [7.785, 9.357, 22.224], [2.536, 6.766, 23.317], [9.512, 4.411, 18.102], [0.783, 5.474, 23.687], [0.786, 4.103, 22.219], [0.892, 8.54, 18.179], [7.781, 5.476, 23.694], [2.83, 0.307, 19.668], [0.757, 9.9, 19.944], [7.787, 2.669, 23.748], [4.729, 7.057, 15.118], [6.036, 2.989, 21.932], [9.37, 9.245, 18.15], [7.787, 7.918, 23.748], [4.285, 7.915, 23.746], [7.785, 4.106, 22.222], [7.79, 6.783, 19.44], [1.104, 6.547, 15.646], [6.078, 0.175, 19.435], [7.737, 9.641, 20.148], [2.536, 2.987, 21.927], [4.284, 2.666, 23.746], [6.093, 5.783, 19.707], [7.781, 0.227, 23.696], [9.524, 0.267, 21.737], [5.96, 2.258, 17.36], [4.311, 6.762, 19.382], [0.788, 2.665, 23.745], [2.532, 0.262, 21.735], [2.519, 5.748, 19.551], [5.96, 4.565, 18.147], [2.321, 1.978, 18.668], [4.236, 3.108, 18.318], [8.649, 9.627, 15.691], [0.651, 6.926, 19.545], [2.57, 4.456, 18.072], [0.787, 9.353, 22.22], [9.535, 8.241, 21.932], [6.031, 0.266, 21.736], [0.783, 0.224, 23.689], [4.286, 4.104, 22.219], [2.533, 5.512, 21.735], [0.08, 5.325, 14.552], [1.726, 7.979, 14.521], [6.036, 6.767, 23.321], [6.03, 5.516, 21.734], [9.441, 5.717, 19.652], [3.858, 2.927, 16.185], [8.445, 7.712, 11.021], [4.286, 0.224, 23.692], [4.416, 9.582, 20.163], [6.037, 8.24, 21.933], [4.564, 1.554, 19.564], [9.524, 5.516, 21.735], [7.62, 3.292, 18.11], [9.312, 0.26, 19.552], [9.536, 2.991, 21.932], [2.536, 1.517, 23.319], [5.977, 2.835, 15.332], [4.286, 5.473, 23.69], [7.71, 1.556, 19.236], [7.762, 4.291, 20.077], [0.807, 4.312, 20.052], [9.858, 2.874, 13.868], [7.288, 7.736, 16.694], [4.397, 8.051, 17.4], [5.098, 1.483, 10.177], [7.856, 3.465, 16.071], [2.648, 1.249, 12.722], [2.779, 5.158, 15.21], [10.196, 5.784, 10.567], [2.676, 9.416, 18.306], [2.108, 6.999, 17.444], [6.432, 0.756, 12.761], [0.757, 4.191, 12.522], [4.203, 4.307, 20.093], [1.983, 6.552, 11.0], [10.034, 7.404, 16.708], [6.184, 9.347, 15.119], [8.689, 4.533, 14.49], [10.151, 0.889, 15.433]]}, "structure_after_r2SCAN": {"cell_angstrom": [10.5, 10.5, 29.0], "elements": "Si O O O O O O Si O Si O O Si O Si Si O O O O O O O Si O Si Si Si O Si O O Si O Si O O O Si Si O O O O O O Si Si O O O O O O Si Si O O O O O Si Si O O O O Si O Si O Si O Hf Hf O Hf Hf Hf O O Hf Hf O O Hf Hf O Hf O O O O O O O Hf O Hf Hf O O O Hf O O O O O O Hf O O Hf O O O Hf O O O Hf O O O Hf O Hf O O O O O O O Hf Hf O Hf Hf O O O O O O La Mg O Mg O O O O Mg La O O O La Mg La", "tags": "000101010101000101100110101010011100000101101001111000110010110010111110122221212221221211212122211112212211221111111222222112211121212112212111111111111111111111", "positions_angstrom": [[4.192, 7.309, 6.374], [10.113, 2.678, 7.05], [5.676, 0.878, 5.252], [4.332, 0.339, 11.581], [7.445, 2.252, 6.757], [6.127, 9.248, 12.571], [2.158, 2.069, 6.528], [4.897, 9.292, 11.537], [2.629, 6.923, 6.146], [2.255, 9.336, 14.899], [1.363, 6.406, 8.474], [3.722, 8.249, 11.968], [7.486, 5.762, 8.708], [6.693, 7.176, 8.595], [5.198, 10.013, 6.071], [8.515, 1.221, 10.496], [8.448, 8.192, 6.507], [7.656, 5.321, 10.234], [0.131, 8.293, 9.803], [10.499, 6.681, 6.107], [5.989, 3.708, 5.384], [3.953, 3.012, 10.13], [1.699, 2.115, 11.151], [3.377, 1.341, 7.324], [8.52, 0.684, 13.406], [1.363, 6.176, 6.847], [8.692, 2.224, 13.002], [5.959, 2.256, 6.134], [6.937, 1.141, 10.848], [1.162, 3.162, 7.21], [6.44, 9.789, 7.092], [7.348, 2.996, 13.402], [0.799, 6.811, 9.915], [9.14, 2.42, 11.42], [8.837, 1.728, 7.355], [5.156, 6.067, 6.014], [8.263, 9.516, 8.91], [6.666, 4.734, 7.754], [5.213, 7.354, 9.212], [4.318, 5.586, 14.318], [4.788, 8.552, 5.468], [2.545, 2.856, 13.678], [4.57, 6.328, 10.288], [4.737, 2.256, 7.234], [5.835, 0.938, 14.465], [1.644, 3.34, 8.766], [6.424, 5.077, 6.16], [8.823, 8.272, 16.603], [5.972, 9.698, 17.499], [1.309, 2.931, 16.016], [1.156, 9.494, 16.147], [8.926, 6.031, 8.025], [8.643, 1.626, 8.962], [3.774, 10.405, 6.74], [2.68, 3.316, 15.218], [8.702, 6.091, 11.251], [4.245, 7.67, 7.972], [7.83, 5.786, 5.66], [5.308, 8.798, 10.028], [1.404, 4.589, 6.524], [9.329, 10.353, 10.909], [9.155, 8.931, 10.165], [8.938, 6.659, 6.514], [8.978, 0.225, 6.742], [3.78, 9.387, 15.363], [2.813, 1.052, 8.821], [8.749, 5.476, 12.688], [2.522, 2.404, 9.797], [1.754, 0.027, 13.903], [3.539, 6.715, 11.517], [3.71, 5.726, 12.769], [8.029, 9.513, 7.3], [10.157, 1.453, 17.933], [9.64, 1.356, 23.107], [4.393, 9.19, 22.006], [0.894, 7.751, 23.53], [6.141, 1.355, 23.107], [0.894, 3.064, 18.011], [9.64, 6.606, 23.106], [5.336, 4.374, 14.368], [2.642, 8.073, 21.713], [7.89, 9.193, 22.009], [2.642, 6.603, 23.103], [9.634, 4.271, 17.899], [0.888, 5.31, 23.472], [0.892, 3.939, 22.004], [0.986, 8.401, 18.005], [7.886, 5.312, 23.479], [2.936, 0.162, 19.474], [0.853, 9.735, 19.749], [7.892, 2.505, 23.533], [4.823, 6.912, 15.016], [6.142, 2.825, 21.718], [9.468, 9.098, 17.941], [7.893, 7.754, 23.533], [4.391, 7.751, 23.532], [7.89, 3.942, 22.007], [7.897, 6.62, 19.251], [1.248, 6.431, 15.492], [6.186, 0.038, 19.229], [7.835, 9.478, 19.938], [2.642, 2.823, 21.712], [4.389, 2.502, 23.531], [6.204, 5.622, 19.497], [7.887, 0.063, 23.482], [9.63, 0.104, 21.522], [6.081, 2.085, 17.239], [4.421, 6.592, 19.189], [0.894, 2.501, 23.531], [2.637, 0.099, 21.521], [2.618, 5.598, 19.341], [6.068, 4.41, 17.94], [2.418, 1.824, 18.485], [4.341, 2.946, 18.153], [8.745, 9.467, 15.503], [0.746, 6.77, 19.358], [2.671, 4.303, 17.876], [0.892, 9.189, 22.005], [9.64, 8.077, 21.718], [6.137, 0.102, 21.521], [0.888, 0.06, 23.474], [4.391, 3.94, 22.004], [2.638, 5.348, 21.52], [0.224, 5.214, 14.413], [1.857, 7.826, 14.317], [6.142, 6.603, 23.106], [6.136, 5.352, 21.52], [9.554, 5.568, 19.445], [3.979, 2.772, 16.026], [8.459, 7.713, 11.008], [4.392, 0.06, 23.477], [4.527, 9.417, 19.935], [6.142, 8.076, 21.718], [4.655, 1.392, 19.388], [9.629, 5.352, 21.52], [7.74, 3.126, 17.956], [9.403, 0.09, 19.356], [9.641, 2.827, 21.718], [2.642, 1.354, 23.104], [6.085, 2.714, 15.212], [4.391, 5.309, 23.476], [7.824, 1.397, 19.09], [7.87, 4.134, 19.868], [0.912, 4.149, 19.851], [9.957, 2.83, 13.802], [7.421, 7.53, 16.497], [4.479, 7.943, 17.267], [5.17, 1.604, 10.285], [7.96, 3.336, 15.936], [2.704, 1.157, 12.618], [2.893, 5.013, 15.105], [10.205, 5.787, 10.571], [2.756, 9.296, 18.099], [2.223, 6.852, 17.293], [6.595, 0.664, 12.727], [0.849, 4.126, 12.415], [4.313, 4.142, 19.889], [2.005, 6.548, 10.985], [10.151, 7.25, 16.527], [6.288, 9.155, 14.972], [8.799, 4.486, 14.447], [10.264, 0.735, 15.269]]}, "run_times": ["melt and quench of 2 cells with the learned potential PET-MAD, 64 runs (162 atoms): 2,331 to 4,431 s each on 4 vCPUs (AMD EPYC, Intel Xeon).", "r²SCAN relaxation, 128 runs (162 atoms): 132 to 919 s each on 16 vCPUs (AMD EPYC, Intel Xeon).", "HSE06 single point, 4 runs (162 atoms): 407 to 680 s each on 16 vCPUs (AMD EPYC, Intel Xeon)."]}